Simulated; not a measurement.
{"formula": "SrS", "space_group": "Fm-3m", "property": "relaxed structure and ground state", "method": {"name": "rVV10", "program": "VASP 6.6.1", "in_general": "The crystal is relaxed with density functional theory in VASP, a plane-wave PAW code, using rVV10, a nonlocal van der Waals functional, with spin. DFT starts from a learned potential's guess (PET-MAD or PET-OMat) where that lies near the starting structure, and from the starting structure too where the guess goes far. A few collinear magnetic orders are tried wherever a moment survives, and the relaxation keeps the starting symmetry unless such an order lowers it. All this is at 0 K, for perfectly ordered crystals, without zero-point energy, spin–orbit coupling or a Hubbard U. VASP gives the energies, forces and stresses, and our own optimiser moves the atoms and the cell, with the stress corrected for the finite cutoff."}, "values": {"volume_Å3_per_atom": 27.68, "density_g_per_cm3": 3.59, "formation_energy_eV_per_atom": -2.287, "band_gap_eV": 2.42, "least_direct_gap_eV": 2.89, "magnetic_order": "none"}, "structure": {"cell": {"a": 6.05}, "sites": [["Sr", "4a", 0, 0, 0], ["S", "4b", 0.5, 0.5, 0.5]], "relaxed_in": "rVV10", "starting_structure": "a measured one from the Crystallography Open Database", "before_relaxation": {"space_group": "Fm-3m", "cell": {"a": 6.019}, "sites": [["Sr", "4a", 0, 0, 0], ["S", "4b", 0.5, 0.5, 0.5]]}}, "measured": ["Measured at an unlisted temperature: a = 6.019 Å (Rutt et al., Chemical Communications, 2006; COD 7101265). The relaxed volume is 1.6% larger."], "notes_on_the_results": {"notes": ["Relaxed SrS: space group Fm-3m, 2 atoms in the primitive cell, 27.68 Å³ per atom, 3.59 g/cm³", "Neighbours: Sr has 6 S at 3.02 Å [SrS₆ octahedron]. S has 6 Sr at 3.02 Å.", "Formation energy: −2.287 eV per atom, from fcc Sr (space group Fm-3m) and orthorhombic S₈ (space group Fddd).", "Magnetism: no moments survive from a start with parallel spins.", "Band gap (rVV10): 2.42 eV, indirect, from Γ to X. The least direct gap is 2.89 eV, at X."]}, "run_times": {"this_calculation": ["VASP, rVV10 single point, 2 runs (2 atoms): 9 s (7×7×7 k-mesh) and 12 s (5×5×5 k-mesh, spin-polarised, light settings) on 16 vCPUs.", "The learned potential PET-OMat, finite-difference Hessian to precondition DFT's relaxation (2 atoms): 9 s on 4 vCPUs (AMD EPYC).", "VASP, rVV10 relaxation (2 atoms, 5×5×5 k-mesh, 3 steps): 20 s on 16 vCPUs (AMD EPYC).", "VASP, rVV10 single point with band energies (2 atoms, 6×6×6 k-mesh, bands at 52 k-points): 16 s on 16 vCPUs (Intel Xeon).", "Together these used 16 vCPU-minutes."]}}